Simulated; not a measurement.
{"formula": "Sr2AmSbO6", "space_group": "P2_1/c", "property": "electric field gradients and quadrupole couplings", "method": {"name": "r²SCAN", "program": "dft", "known_error": "In our tests on 74 crystals, none a known magnet or with a U, 83 quadrupole couplings lay typically 10% from the measured ones, but small ones can be far off, and in four salts with nearly degenerate d orbitals Fe's Mössbauer splittings were mostly 1.6 to 3 times too large."}, "notes": ["The gradients are for atoms at rest. Vzz is the tensor's principal value of largest size. A coupling is the size of eQVzz/h, for the isotope's tabulated quadrupole moment Q (Stone, IAEA, INDC(NDS)-0833, 2021). A site's number counts its element's sites in the structure's order.", "Spin–orbit coupling is left out, which can move the gradients at and beside Am and Sb. In our tests it moved some heavy elements' by next to nothing, and Bi's in Bi₂Se₃ by over half.", "The gradients are those of the magnetic state, whose order, uneven filling of the orbitals or slight distortion can give a site a gradient or an asymmetry that the structure's symmetry forbids. Where it makes a site's atoms differ, the largest is given. An NQR line leaves out the hyperfine field of that order, which would split it.", "The remaining notes are on the crystal's structure and ground state.", "Nearly all the compounds of Am from which the hull is built are copies of like elements' compounds, so a missing competing phase is likelier than usual.", "A partly filled 5f shell has several states in r²SCAN, and a calculation can end in one that is up to 0.1 eV per atom above the lowest, with another gap and another ranking of the magnetic orders. In our tests against measurement, r²SCAN bound trivalent americium too weakly, by about 0.8 eV for each Am atom, and tetravalent by 0.4. So it can make americium divalent where it really isn't.", "The ground state's moments on americium are the spins alone, without the orbital moments that spin–orbit coupling brings. In trivalent americium, the usual kind, the orbital moment cancels the spin, so americium may really have no moment.", "r²SCAN puts the filled 5f levels of americium too high and the empty ones too low, so the real gap may be much wider than r²SCAN's, as it was by 1.5 to 2 eV in our tests of three dioxides.", "The ground state's two gaps alone don't show whether spin–orbit coupling has inverted the bands.", "With spin–orbit coupling a gap in r²SCAN is usually too narrow, unless the bands are inverted, so it needn't be nearer the real one than the gap without.", "r²SCAN can choose the wrong magnetic order, or give one to a crystal that really has none."], "caution": "Some of these results are doubtful; see the notes after them.", "structure": {"cell": {"a": 5.892, "b": 5.974, "c": 10.173, "beta": 124.91}, "sites": [["Sr", "4e", 0.2608, 0.0401, 0.7501], ["Am", "2a", 0, 0, 0], ["Sb", "2d", 0.5, 0, 0.5], ["O", "4e", 0.1806, 0.0339, 0.2701], ["O", "4e", 0.2728, 0.6937, 0.0427], ["O", "4e", 0.3658, 0.2292, 0.0534]], "relaxed_in": "r²SCAN", "starting_structure": "a guess, made by putting other elements into another crystal's structure, with its cell estimated from like compounds, by learned potentials and a fit to DFT's volumes"}, "values": {"sites": {"Sr": {"Vzz_1e21_V_per_m2": -5.13, "asymmetry": 0.06, "isotope": "87Sr", "quadrupole_coupling_size_MHz": 37.9, "highest_NQR_line_MHz": 6.31}, "Am": {"Vzz_1e21_V_per_m2": null}, "Sb": {"Vzz_1e21_V_per_m2": -1.47, "asymmetry": 0.84, "Vzz_axis": "at 19° to its shortest bond (to O)", "isotope": "121Sb", "quadrupole_coupling_size_MHz": 19.3, "highest_NQR_line_MHz": 5.24}, "O1": {"Vzz_1e21_V_per_m2": 7.47, "asymmetry": 0.13, "isotope": "17O", "quadrupole_coupling_size_MHz": 4.62, "highest_NQR_line_MHz": 1.38}, "O2": {"Vzz_1e21_V_per_m2": 6.94, "asymmetry": 0.14, "isotope": "17O", "quadrupole_coupling_size_MHz": 4.3, "highest_NQR_line_MHz": 1.28}, "O3": {"Vzz_1e21_V_per_m2": 7.49, "asymmetry": 0.26, "isotope": "17O", "quadrupole_coupling_size_MHz": 4.64, "highest_NQR_line_MHz": 1.37}}}, "ground_state": {"method": "r²SCAN", "program": "dft", "energy_above_hull_meV_per_atom": 0, "magnetic_order": "ferromagnetic"}, "notes_on_the_results": {"notes": ["In 10²¹ V/m², Vzz comes out as +12.5 (asymmetry 0.22) at Am. That isn't given as a value, since the f shell may be partly filled, and this calculation can't be relied on for which of its orbitals are filled.", "By Löwdin's projections, Sb's p orbital along the axis of Vzz holds 0.59 electrons, and the two across it 0.59 each on average. These counts move charge from anions to cations, so they compare only between sites with like neighbours, and to about 0.03 electron. In our tests an imbalance of under 0.2 electron followed the gradient poorly.", "Where the asymmetry is near 1, Vzz's sign and axis say little."]}, "run_times": {"this_property": ["r²SCAN single point with electric field gradients (20 atoms, 160 k-points, spin-polarised): 80 s on 16 vCPUs (Intel Xeon).", "r²SCAN single point (20 atoms, 160 k-points, spin-polarised): 79 s on 16 vCPUs (Intel Xeon).", "Together these used 42 vCPU-minutes."]}}